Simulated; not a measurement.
{"formula": "Sc2HfNi", "space_group": "Cmcm", "property": "relaxed structure and formation energy", "method": {"name": "r²SCAN", "program": "dft", "known_error": "On alloys and other crystals with few anions or none in our tests, it missed measured formation enthalpies by 0.05 eV per atom and volumes by 1.5% on average. Its competing phases and elements may have used any of our builds. Put on one zero, their energies agreed within 0.13 meV per atom in nine of ten, but about one magnetic run in fifty ended in another state."}, "notes": ["A learned potential took the relaxation's first steps, and DFT finished it. No distortion of lower symmetry was looked for, except any that an order of spins or orbitals brings, so the crystal may be unstable against one.", "The values with spin–orbit coupling rest on a further run, with no atom moved. All the others leave it out.", "The hull is built from a list of measured and predicted phases of these elements, in the same method. Most of those were relaxed by a learned potential and then loosely by DFT, which in a few left the potential's cell as it was.", "In our tests the cohesive energies of 22 transition metals missed by 0.4 eV per atom on average, and a compound carries its elements' errors in proportion.", "The states at the Fermi level are averaged over about 0.1 eV.", "The formation energy is relative to hcp Sc (ferromagnetic in r²SCAN, unlike the real metal; the moments lower that metal by about 40 meV per Sc atom), hcp Hf and ferromagnetic fcc Ni.", "Our list of phases has no other structure of this formula, so none was compared."], "values": {"formation_energy_eV_per_atom": -0.214, "energy_above_hull_meV_per_atom": 63, "cohesive_energy_eV_per_atom": 4.98, "band_gap_eV": 0.0, "states_at_fermi_level_per_eV_per_atom": 1.02, "unenhanced_sommerfeld_coefficient_mJ_per_K2_per_mol_of_atoms": 2.41, "density_g_per_cm3": 6.8, "volume_Å3_per_atom": 19.98, "magnetic_order": "none", "formation_energy_with_spin_orbit_eV_per_atom": -0.217, "band_gap_with_spin_orbit_eV": 0.0, "states_at_fermi_level_with_spin_orbit_per_eV_per_atom": 1.02, "dimensions_of_bonding": 3, "is_polar": false, "nearest_neighbours_Å": {"Hf–Ni": 2.58, "Sc–Ni": 2.63}, "neighbours": {"Sc": "3 Ni (2 at 2.63 and 1 at 3.09 Å, the nearest two 77° apart), 6 Sc at 3.19 to 3.30 Å and 4 Hf (2 at 3.23 and 2 at 3.31 Å)", "Hf": "2 Ni at 2.58 Å (78° apart), 8 Sc (4 at 3.23 and 4 at 3.31 Å) and 2 Hf at 3.25 Å", "Ni": "2 Hf at 2.58 Å and 6 Sc (4 at 2.63 and 2 at 3.09 Å)"}, "shortest_distances_of_other_pairs_Å": {"Ni–Ni": 3.25}, "lowest_mixture_of_other_formulas": [{"formula": "ScHfNi", "space_group": "Pnma", "share_of_atoms": 0.75, "formation_energy_eV_per_atom": -0.369, "structure_is_by_analogy": true}, {"formula": "Sc", "share_of_atoms": 0.25}], "energy_above_that_mixture_meV_per_atom": 63}, "structure": {"cell": {"a": 3.255, "b": 11.141, "c": 8.817}, "sites": [["Sc", "8f", 0, 0.133, 0.0676], ["Hf", "4c", 0, 0.429, 0.25], ["Ni", "4c", 0, 0.7491, 0.25]], "relaxed_in": "r²SCAN", "before_relaxation": {"source": "a calculated one from the Alexandria database", "space_group": "Cmcm", "cell": {"a": 3.238, "b": 11.211, "c": 8.809}, "sites": [["Sc", "8f", 0, 0.1331, 0.0643], ["Hf", "4c", 0, 0.4333, 0.25], ["Ni", "4c", 0, 0.7484, 0.25]]}}, "notes_on_the_results": {"notes": ["No lower state came from starting with parallel or opposed spins."]}, "run_times": {"relaxation_and_ground_state": ["The learned potential PET-OMat, first guess at the structure, which DFT may not use (8 atoms): 11 s on 4 vCPUs (AMD EPYC).", "r²SCAN single point, 14 runs (8 atoms): from 25 s to 1.8 min (both of those: 192 k-points, spin-polarised, light settings) on 4 vCPUs (Intel Xeon), summing to 14 min.", "r²SCAN single point, 4 runs (16 atoms, 96 k-points, spin-polarised, light settings): 17 to 63 s each on 16 vCPUs, summing to 2.2 min.", "r²SCAN relaxation (8 atoms, 288 k-points, 6 steps): 10 s on 16 vCPUs (AMD EPYC).", "r²SCAN single point with band energies (8 atoms, 288 k-points, bands at 238 k-points): 30 s on 16 vCPUs (Intel Xeon).", "r²SCAN single point with density of states (8 atoms, 108 k-points, 864-point k-mesh for the density of states): 32 s on 4 vCPUs (Intel Xeon).", "r²SCAN+SOC single point with density of states (8 atoms, 108 k-points, 864-point k-mesh for the density of states): 26 s on 16 vCPUs (Intel Xeon).", "Together these used 1.8 vCPU-hours."]}}